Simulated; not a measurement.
{"title": "Selective deposition: binding and first reactions of SiMe₃(NMe₂) [(dimethylamino)trimethylsilane] on 4H-SiC(0001), with one H on each top Si atom", "notation": "A star marks what is bound to the surface. Me is methyl and NMe₂ is dimethylamido.", "series": [{"series": "Selective deposition: SiMe₃(NMe₂) [(dimethylamino)trimethylsilane] on each surface", "what_changes": "the surface"}, {"series": "Selective deposition: each inhibitor on 4H-SiC(0001), with one H on each top Si atom", "what_changes": "the inhibitor"}], "method": {"slab": "The slab was cut from the bulk crystal, with 4 bilayers and an H-capped back. The lowest bilayer and its H are held. For this record DFT relaxed all but the 36 held atoms of the slab's 120 (Si₄₈C₄₈H₂₄), in a periodic cell of 10.65 by 10.65 Å at 120° (0.98 nm²) that is 32.5 Å high.", "dft": "Plane-wave PAW DFT, with a cutoff of 510 eV (around which the plane waves fade out), the Γ point alone, Gaussian smearing of 0.01 eV and a dipole correction. Each gas is one molecule in a box, at the same cutoff. Structures were converged on r²SCAN+rVV10's own forces, to 0.03 eV/Å unless a doubt says otherwise, by our optimiser, in which a learned potential only chooses the next point. Each energy is then a single point with a search for lower electronic states, magnetic ones included. The values in HSE06-D3(BJ), optB88-vdW, rev-vdW-DF2 and ωB97M-V are such single points on r²SCAN+rVV10's structures, and not those methods' own minima or saddles.", "search_for_poses": "Poses of the whole molecule were proposed by the learned potential PET-MAD-S 1.6.0 and another learned potential, from 240 starts and by brief heating. DFT relaxed 6 of the lowest. The bound state is the lowest that stayed whole, of those and of the reactions' own starts, and a lower one may exist.", "search_for_reactions": "The sorts of reaction were chosen by rule, from the molecule's groups and the face's sites. Each was searched with the potential PET-MAD (PET-MAD-S 1.6, learned from r²SCAN without spin), with D3(BJ) added, from many docked starts at a few sites of each kind and from the lowest poses, by climbing from half-made bonds and by driving them. A second search with a learned potential proposed further paths. DFT followed the likeliest paths of the likeliest sorts, going by their tops and by how firmly their products are held. A product is its own path's, and a lower one may lie at another site. A saddle has a negative curvature in DFT, and was followed down on both sides. No barrier was searched for between the gas, the bound state and a path's own start. A lower path, or another reaction altogether, may exist.", "warnings": "The optimiser's points go through the program's interface for dynamics, which can warn of a trajectory's energy whenever the search jumps to an unrelated structure. A real change of electronic state at a given structure shows against its single point, and is then listed as a doubt.", "states": "All of these are r²SCAN+rVV10's, unless a key names another method. An atom's number is its place in the cell, and a bonded neighbour is any atom within about 1.3 times the sum of the covalent radii, which at a saddle can be a mere contact. Energies count from the surface before the step, with any arriving gas far away. An imaginary wavenumber is from DFT's curvature along a direction that the optimiser's model gave, so its size is a lower limit. A slab's gap and edges are those of the whole thin slab at its k-points, surface states and underside included, so they aren't the material's own. Where a molecule has no bound empty level, its LUMO is a state of its box. The dipole is the whole cell's, and is positive where its positive end is on top. Lists of vibrations hold the other atoms still, and so can give a smaller imaginary one. Positions are those of the molecule and the atoms that hold it, with the vacuum along +z."}, "known_errors": ["This method's transition states missed our check against measurements: r²SCAN+rVV10 put 18 of 19, mostly of small molecules on silicon and metals, lower against the gas than experiments do, and was off by 0.38 eV on average (76% of their mean size, or 3.7 decades in a rate at 250 °C), and rev-vdW-DF2 by 0.30 eV (59%). A second check judged r²SCAN+rVV10's mean errors by pass marks that we fixed beforehand. Its measurements are mostly of small molecules, and its desorptions mostly of weakly bound ones, near 200 K. The 55 free-energy barriers to desorption from metals were 22% off, mostly too high, which passes, but is no better than guessing one value for all (rev-vdW-DF2 was 30% off, mostly too low, and misses). Without Au and Ag r²SCAN+rVV10's error is 32%, which would miss. The 31 on bare oxides and graphite were 18% off, which passes (rev-vdW-DF2 was 29% off, and misses). The 20 prefactors of desorption were 1.5 decades off, mostly too high, which only just passes, but is no better than guessing one value for all. The 16 free-energy barriers to a first reaction on metals were 26% off, mostly too low, which misses (rev-vdW-DF2 was 26% off, mostly too low, and misses). The 14 free-energy barriers to a layer's decomposition on metals were 51% off, mostly too high, which misses, and is no better than guessing one value for all (rev-vdW-DF2 was 50% off, and misses). The worst was four times too high, in a perfect layer that left its fragments no free site, and 3 more layers gave no value. The 10 chances that a precursor reacts at a collision were 4.2 decades off, too high in 8, which misses, and is no better than guessing one value for all (rev-vdW-DF2 was 4.0 decades off, too high in 8, and misses). About half of those references are our estimates from the dose that saturates a face, whereas the calculation is for its best site. The 12 chances that H₂ or CH₄ reacts at a collision with a metal were 1.6 decades off, too high in 12, which passes (rev-vdW-DF2 was 1.0 decades off, too high in 10, and passes). The 43 full layers' densities were 27% off, which misses. On metals the outcome was right for 42 of 43 molecules that react on heating, and 18 of 27 that leave whole, which misses. Another 5 of its slowest cases hadn't ended. No rate was checked for a precursor of Mo, Ru or Hf, on a native oxide, or for any precursor on a layer.", "In r²SCAN+rVV10, 39 bound states moved by 0.02 eV on average (1% of the binding), and by 0.2 eV at most. The tops of 34 fastest reactions moved by 0.11 eV (11% of the barrier): four were lower by 0.1 to 0.5 eV, and three were higher, the worst by 0.8 and 1.2 eV. Once a slower reaction's top fell by 0.5 eV, which made it the fastest. Both searches share their potentials and their rules for sites, so they can miss the same path.", "Outside the rates, energies are electronic ones, extrapolated to no smearing, with no zero-point, thermal or entropy terms and no spin–orbit coupling. They hold for this slab and coverage, and the slab's size wasn't varied for this case.", "The face is one ideal slab, without steps, defects or impurities other than any that its description names, and it carries one such molecule in each cell.", "These are calculated steps on ideal slabs, and no forecast of whether or where a film grows, even where the methods agree. A rule that we built on such steps called 22 of 50 published cases of selective deposition rightly (44%), where always saying “no selectivity” gets 25."], "binding": {"value": {"quantity": "adsorption energy, which is negative where it binds. With its sign turned it's the barrier to desorption, if none lies in the way of adsorption", "eV": {"r²SCAN+rVV10": -0.41, "HSE06-D3(BJ)": -0.56, "optB88-vdW": -0.58, "rev-vdW-DF2": -0.41, "ωB97M-V": -0.52}, "agreement": "The slab's 5 methods with dispersion agree on the sign, and span 0.17 eV, or 41% of r²SCAN+rVV10's value."}, "relaxed_poses_above_the_lowest_in_r²SCAN+rVV10_eV": "0.00, 0.00, 0.00, 0.01, 0.01, 0.02. These are the relaxations' own energies, before any search for a lower magnetic state.", "held_by": "no bond or hydrogen bond, going by distances", "shortest_distances_Å": {"its N to the face's H": 2.72}, "states": {"the surface alone": {"bonded_neighbours_Å": {"H109": "Si85 1.49"}, "bader_charges_e": {"H109": -0.69}, "gap_eV": {"r²SCAN+rVV10": 2.84, "HSE06-D3(BJ)": 3.43}, "band_edges_from_the_vacuum_eV": {"r²SCAN+rVV10": {"highest_filled": -6.14, "lowest_empty": -3.3}, "HSE06-D3(BJ)": {"highest_filled": -6.51, "lowest_empty": -3.08}}, "dipole_e_Å": -1.05}, "the free molecule": {"bonded_neighbours_Å": {"Si121": "N135 1.73, C122 1.87, C126 1.87, C130 1.88", "N135": "C134 1.45, C136 1.45, Si121 1.73", "H138": "C134 1.10"}, "bader_charges_e": {"Si121": 3.02, "N135": -1.51, "H138": -0.01}, "homo_lumo_gap_eV": {"r²SCAN+rVV10": 4.76, "HSE06-D3(BJ)": 5.12}}, "the bound molecule": {"bonded_neighbours_Å": {"H109": "Si85 1.49", "Si121": "N135 1.74, C122 1.87, C130 1.87, C126 1.88", "N135": "C136 1.45, C134 1.45, Si121 1.74", "H138": "C134 1.10"}, "bader_charges_e": {"H109": -0.68, "Si121": 3.01, "N135": -1.5, "H138": -0.01, "sum over the atoms from the gas": -0.01}, "gap_eV": {"r²SCAN+rVV10": 1.91, "HSE06-D3(BJ)": 2.79}, "dipole_e_Å": -0.97}}, "vibrations": {"method": "r²SCAN+rVV10, harmonic, with imaginary wavenumbers written as negative", "moving_atoms": "C5H15NSi", "zero_point_energy_less_the_reactants_eV": 0.01, "wavenumbers_per_cm": [3110, 3109, 3095, 3094, 3091, 3088, 3087, 3086, 3019, 3018, 3010, 2997, 2993, 2920, 2917, 1514, 1494, 1479, 1469, 1468, 1457, 1454, 1450, 1446, 1443, 1439, 1429, 1294, 1271, 1263, 1263, 1183, 1162, 1114, 1082, 993, 861, 847, 846, 763, 744, 687, 678, 672, 663, 585, 375, 332, 321, 242, 234, 229, 209, 195, 191, 162, 142, 129, 116, 70, 53, 50, 42, 23, 16, 11]}, "positions_Å": "Si85 -2.66 4.61 15.28; H109 -2.68 4.62 16.76; Si121 -4.63 5.75 20.14; C122 -6.19 4.89 19.59; H123 -6.32 3.91 20.04; H124 -7.06 5.49 19.88; H125 -6.22 4.77 18.51; C126 -4.54 5.68 22.02; H127 -5.39 6.19 22.47; H128 -3.63 6.17 22.39; H129 -4.54 4.65 22.38; C130 -4.62 7.54 19.61; H131 -3.81 8.11 20.07; H132 -5.56 8.02 19.89; H133 -4.51 7.63 18.53; C134 -1.96 5.55 19.47; N135 -3.27 4.95 19.40; C136 -3.19 3.50 19.46; H137 -2.03 6.64 19.36; H138 -1.33 5.18 18.66; H139 -1.44 5.34 20.42; H140 -4.17 3.05 19.34; H141 -2.75 3.14 20.41; H142 -2.55 3.12 18.65"}, "reactions": [{"sort": "exchange of its NMe₂ with the face's Si–H", "equation": "Si–H* + SiMe₃(NMe₂) → Si–SiMe₃* + HNMe₂", "reacting_bonds": {"where_the_path's_search_began": "at a SiH bonded to three C, with that group's own hydrogen", "bonds_to_form": ["H119–N135", "Si121–Si95"], "bonds_to_break": ["Si95–H119"], "bonds_free_to_break_or_stay": ["Si121–N135"]}, "outcome": "One saddle was found on the path.", "clusters": "A value “on a cluster” is the slab's in ωB97M-V, plus the named method's less ωB97M-V's on C8H25NSi2, which is cut from each structure around the reacting atoms, with H on its 9 cut bonds. A gas is its own cluster. Those runs are the DFT code's, all-electron and scalar-relativistic, with the functionals in x2c-TZVPPall with added diffuse functions, and with no counterpoise correction. CCSD(T) is on restricted Hartree–Fock orbitals, with a frozen core and frozen natural orbitals, in x2c-TZVPPall, and MP2 adds the step to x2c-QZVPPall with diffuse functions, without extrapolating. Whatever the cluster leaves out, such as most of a molecule's binding by dispersion, stays the hybrid's. As a test of the cut, the change from r²SCAN+rVV10 to ωB97M-V in the barrier differs by 0.07 eV between cluster and slab, or 3% of that value.", "values": [{"quantity": "barrier, from the bound molecule to the highest saddle", "eV": {"r²SCAN+rVV10": 2.74, "HSE06-D3(BJ)": 2.71, "optB88-vdW": 2.68, "rev-vdW-DF2": 2.62, "ωB97M-V": 2.89}, "agreement": "The slab's 5 methods with dispersion span 0.27 eV, or 10% of r²SCAN+rVV10's value."}, {"quantity": "energy of the highest saddle, from the reactants apart", "eV": {"r²SCAN+rVV10": 2.33, "CCSD(T) on a cluster": 2.27, "HSE06-D3(BJ)": 2.16, "optB88-vdW": 2.1, "rev-vdW-DF2": 2.2, "ωB97M-V": 2.36}, "agreement": "The slab's 5 methods with dispersion agree on the sign, and span 0.26 eV, or 11% of r²SCAN+rVV10's value."}, {"quantity": "reaction energy with all the products on the surface, from the reactants apart", "eV": {"r²SCAN+rVV10": 0.53, "CCSD(T) on a cluster": 0.36, "HSE06-D3(BJ)": 0.17, "optB88-vdW": 0.33, "rev-vdW-DF2": 0.47, "ωB97M-V": 0.43}, "agreement": "The slab's 5 methods with dispersion agree on the sign, and span 0.36 eV, or 68% of r²SCAN+rVV10's value."}, {"quantity": "reaction energy with the by-product in the gas, from the reactants apart", "eV": {"r²SCAN+rVV10": 0.83, "CCSD(T) on a cluster": 0.71, "HSE06-D3(BJ)": 0.52, "optB88-vdW": 0.73, "rev-vdW-DF2": 0.76, "ωB97M-V": 0.78}, "agreement": "The slab's 5 methods with dispersion agree on the sign, and span 0.31 eV, or 37% of r²SCAN+rVV10's value."}, {"quantity": "desorption energy of the by-product, which includes the surface's relaxation afterwards, with no barrier searched for", "eV": {"r²SCAN+rVV10": 0.3, "CCSD(T) on a cluster": 0.35, "HSE06-D3(BJ)": 0.35, "optB88-vdW": 0.4, "rev-vdW-DF2": 0.29, "ωB97M-V": 0.35}, "agreement": "The slab's 5 methods with dispersion agree on the sign, and span 0.11 eV, or 37% of r²SCAN+rVV10's value."}], "states": [{"state": "the path's start", "is": "a minimum", "energy_eV": -0.41, "lengths_Å": {"H119–N135": 2.72, "Si121–Si95": 5.37, "Si95–H119": 1.49, "Si121–N135": 1.74}, "bonded_neighbours_Å": {"Si95": "H119 1.49, C79 1.88, C83 1.88, C80 1.88", "H119": "Si95 1.49", "Si121": "N135 1.74, C126 1.87, C122 1.87, C130 1.88", "N135": "C136 1.45, C134 1.45, Si121 1.74"}, "bader_charges_e": {"Si95": 2.87, "H119": -0.68, "Si121": 3.01, "N135": -1.5, "sum over the atoms from the gas": -0.01}, "gap_eV": {"r²SCAN+rVV10": 1.92, "HSE06-D3(BJ)": 2.8}, "dipole_e_Å": -0.96}, {"state": "the saddle", "is": "a saddle", "energy_eV": 2.33, "lengths_Å": {"H119–N135": 1.02, "Si121–Si95": 3.15, "Si95–H119": 3.04, "Si121–N135": 2.27}, "angles_deg": {"Si95–H119–N135": 121, "Si121–N135–H119": 103, "H119–Si95–Si121": 51, "N135–Si121–Si95": 84}, "imaginary_wavenumber_per_cm": 108, "bonded_neighbours_Å": {"Si95": "C83 1.94, C79 1.95, C80 1.95", "H119": "N135 1.02", "Si121": "C122 1.88, C130 1.91, C126 1.91, N135 2.27", "N135": "H119 1.02, C134 1.47, C136 1.47, Si121 2.27"}, "bader_charges_e": {"Si95": 1.82, "H119": 0.38, "Si121": 2.44, "N135": -1.13}, "gap_eV": {"r²SCAN+rVV10": 2.34, "HSE06-D3(BJ)": 2.84}, "dipole_e_Å": -0.55}, {"state": "the path's end", "is": "a minimum", "energy_eV": 0.53, "lengths_Å": {"H119–N135": 1.01, "Si121–Si95": 2.49, "Si95–H119": 5.02, "Si121–N135": 4.65}, "bonded_neighbours_Å": {"Si95": "C83 1.91, C79 1.91, C80 1.91, Si121 2.49", "H119": "N135 1.01", "Si121": "C130 1.88, C122 1.88, C126 1.88, Si95 2.49", "N135": "H119 1.01, C134 1.45, C136 1.45"}, "bader_charges_e": {"Si95": 2.0, "H119": 0.33, "Si121": 2.27, "N135": -1.03}, "gap_eV": {"r²SCAN+rVV10": 2.28, "HSE06-D3(BJ)": 3.2}, "dipole_e_Å": -0.94}, {"state": "the surface after the step", "is": "a minimum", "lengths_Å": {"Si121–Si95": 2.49}, "bonded_neighbours_Å": {"Si95": "C83 1.91, C79 1.91, C80 1.91, Si121 2.49", "Si121": "C130 1.88, C126 1.88, C122 1.88, Si95 2.49"}, "bader_charges_e": {"Si95": 2.01, "Si121": 2.26}, "gap_eV": {"r²SCAN+rVV10": 2.83, "HSE06-D3(BJ)": 3.42}, "band_edges_from_the_vacuum_eV": {"r²SCAN+rVV10": {"highest_filled": -5.78, "lowest_empty": -2.95}, "HSE06-D3(BJ)": {"highest_filled": -6.18, "lowest_empty": -2.76}}, "dipole_e_Å": -0.85}, {"state": "the leaving gas", "is": "a molecule of C₂H₇N", "lengths_Å": {"H119–N135": 1.01}, "bonded_neighbours_Å": {"H119": "N135 1.01", "N135": "H119 1.01, C136 1.45, C134 1.45"}, "bader_charges_e": {"H119": 0.34, "N135": -1.03}, "homo_lumo_gap_eV": {"r²SCAN+rVV10": 5.15, "HSE06-D3(BJ)": 5.6}}], "vibrations_at_its_top": {"method": "r²SCAN+rVV10, harmonic, with imaginary wavenumbers written as negative", "moving_atoms": "C5H16NSi2", "zero_point_energy_less_the_reactants_eV": 0.2, "wavenumbers_per_cm": [3448, 3202, 3156, 3149, 3143, 3108, 3105, 3096, 3095, 3092, 3083, 3021, 3018, 3013, 3009, 2983, 1510, 1502, 1495, 1484, 1472, 1465, 1457, 1451, 1447, 1445, 1439, 1425, 1419, 1272, 1267, 1260, 1240, 1213, 1126, 1063, 1024, 992, 892, 869, 837, 820, 769, 740, 702, 682, 613, 609, 451, 428, 423, 420, 405, 361, 351, 343, 335, 282, 271, 259, 233, 216, 186, 175, 154, 126, 118, 105, 69, 40, 35, -111]}, "positions_Å": {"the saddle": "C79 4.44 4.62 14.71; C80 4.44 7.68 14.70; C83 7.09 6.15 14.70; Si95 5.34 6.15 15.52; H119 4.30 8.08 17.62; Si121 5.39 5.85 18.65; C122 3.74 5.03 19.05; H123 3.65 4.97 20.14; H124 2.85 5.50 18.66; H125 3.76 4.00 18.67; C126 6.60 4.38 18.59; H127 6.59 3.72 17.73; H128 6.30 3.79 19.47; H129 7.63 4.71 18.76; C130 6.17 6.48 20.28; H131 7.09 7.04 20.13; H132 6.44 5.59 20.86; H133 5.51 7.08 20.91; C134 3.27 8.11 19.37; N135 4.52 7.95 18.61; C136 5.47 9.00 19.00; H137 2.48 7.50 18.94; H138 2.95 9.16 19.36; H139 3.44 7.80 20.40; H140 6.43 8.84 18.52; H141 5.60 8.99 20.08; H142 5.10 9.99 18.71", "the surface after the step": "C79 4.44 4.62 14.70; C80 4.44 7.68 14.70; C83 7.10 6.15 14.70; Si95 5.33 6.15 15.42; Si121 5.33 6.15 17.91; C122 3.92 5.19 18.71; H123 4.12 5.23 19.78; H124 2.94 5.63 18.54; H125 3.88 4.14 18.42; C126 6.86 5.42 18.71; H127 6.97 4.34 18.54; H128 6.72 5.57 19.79; H129 7.79 5.90 18.42; C130 5.19 7.85 18.71; H131 6.07 8.48 18.53; H132 5.14 7.65 19.78; H133 4.30 8.41 18.42"}}, {"sort": "a swap of its NMe₂ for the hydrogen of the face's Si–H", "equation": "Si–H* + SiMe₃(NMe₂) → Si–NMe₂* + SiHMe₃", "reacting_bonds": {"where_the_path's_search_began": "at a SiH bonded to three C", "bonds_to_form": ["Si95–N135", "Si121–H119"], "bonds_to_break": ["Si95–H119"], "bonds_free_to_break_or_stay": ["Si121–N135"]}, "outcome": "One saddle was found on the path.", "values": [{"quantity": "barrier, from the bound molecule to the highest saddle", "eV": {"r²SCAN+rVV10": 3.38, "HSE06-D3(BJ)": 3.21, "optB88-vdW": 3.43, "rev-vdW-DF2": 3.32, "ωB97M-V": 3.34}, "agreement": "The slab's 5 methods with dispersion span 0.22 eV, or 7% of r²SCAN+rVV10's value."}, {"quantity": "energy of the highest saddle, from the reactants apart", "eV": {"r²SCAN+rVV10": 2.97, "HSE06-D3(BJ)": 2.65, "optB88-vdW": 2.85, "rev-vdW-DF2": 2.9, "ωB97M-V": 2.82}, "agreement": "The slab's 5 methods with dispersion agree on the sign, and span 0.32 eV, or 11% of r²SCAN+rVV10's value."}, {"quantity": "reaction energy with all the products on the surface, from the reactants apart", "eV": {"r²SCAN+rVV10": 0.06, "HSE06-D3(BJ)": -0.19, "optB88-vdW": -0.12, "rev-vdW-DF2": 0.05, "ωB97M-V": -0.12}, "agreement": "The slab's 5 methods with dispersion disagree on the sign, and span 0.25 eV, about a value near zero."}, {"quantity": "reaction energy with the by-product in the gas, from the reactants apart", "eV": {"r²SCAN+rVV10": 0.35, "HSE06-D3(BJ)": 0.24, "optB88-vdW": 0.32, "rev-vdW-DF2": 0.36, "ωB97M-V": 0.27}, "agreement": "The slab's 5 methods with dispersion agree on the sign, and span 0.12 eV, or 34% of r²SCAN+rVV10's value."}, {"quantity": "desorption energy of the by-product, which includes the surface's relaxation afterwards, with no barrier searched for", "eV": {"r²SCAN+rVV10": 0.3, "HSE06-D3(BJ)": 0.43, "optB88-vdW": 0.44, "rev-vdW-DF2": 0.31, "ωB97M-V": 0.39}, "agreement": "The slab's 5 methods with dispersion agree on the sign, and span 0.14 eV, or 47% of r²SCAN+rVV10's value."}], "states": [{"state": "the saddle", "is": "a saddle", "energy_eV": 2.97, "lengths_Å": {"Si95–N135": 2.03, "Si121–H119": 1.82, "Si95–H119": 2.03, "Si121–N135": 2.0}, "angles_deg": {"H119–Si95–N135": 64, "Si121–N135–Si95": 108, "Si95–H119–Si121": 116, "N135–Si121–H119": 69}, "imaginary_wavenumber_per_cm": 187, "bonded_neighbours_Å": {"Si95": "C79 1.90, C80 1.91, C83 1.97, N135 2.03", "H119": "Si121 1.82", "Si121": "H119 1.82, C130 1.87, C126 1.90, C122 1.93, N135 2.00", "N135": "C136 1.48, C134 1.49, Si121 2.00, Si95 2.03"}, "bader_charges_e": {"Si95": 2.79, "H119": -0.63, "Si121": 2.86, "N135": -1.51}, "gap_eV": {"r²SCAN+rVV10": 2.74, "HSE06-D3(BJ)": 3.33}, "dipole_e_Å": -0.68}, {"state": "the path's end", "is": "a minimum", "energy_eV": 0.06, "lengths_Å": {"Si95–N135": 1.73, "Si121–H119": 1.49, "Si95–H119": 4.99, "Si121–N135": 5.06}, "bonded_neighbours_Å": {"Si95": "N135 1.73, C80 1.89, C83 1.91, C79 1.91", "H119": "Si121 1.49", "Si121": "H119 1.49, C126 1.87, C130 1.87, C122 1.87", "N135": "C134 1.45, C136 1.46, Si95 1.73"}, "bader_charges_e": {"Si95": 2.98, "H119": -0.71, "Si121": 2.9, "N135": -1.55}, "gap_eV": {"r²SCAN+rVV10": 2.65, "HSE06-D3(BJ)": 3.39}, "dipole_e_Å": -0.77}, {"state": "the surface after the step", "is": "a minimum", "lengths_Å": {"Si95–N135": 1.73}, "bonded_neighbours_Å": {"Si95": "N135 1.73, C80 1.89, C79 1.91, C83 1.91", "N135": "C134 1.45, C136 1.46, Si95 1.73"}, "bader_charges_e": {"Si95": 2.98, "N135": -1.55}, "gap_eV": {"r²SCAN+rVV10": 2.66, "HSE06-D3(BJ)": 3.39}, "band_edges_from_the_vacuum_eV": {"r²SCAN+rVV10": {"highest_filled": -5.58, "lowest_empty": -2.92}, "HSE06-D3(BJ)": {"highest_filled": -6.11, "lowest_empty": -2.71}}, "dipole_e_Å": -0.83}]}], "rates": {"about": "Rates are by transition-state theory, from each named method's energies on r²SCAN+rVV10's structures, with a value for each temperature. The spread is the range of the methods' logarithms. rev-vdW-DF2 and optB88-vdW are close kin, so their agreement shows little. Gases are ideal, with their translation, rigid rotation, symmetry number and spin. Calculated vibrations are r²SCAN+rVV10's harmonic ones, of the whole molecule and of the surface's light atoms that it engages. A small imaginary one counts as real, and any under 50 cm⁻¹ is raised to that. Estimated vibrations come from a rule of ours, which turns a gas's rigid motions into soft vibrations and is fitted to calculated ones, so their prefactors are only typical ones. On 919 calculated states, most of them outside that fit, it misses the free energy's thermal part by 12% on average (about 13-fold in a rate at 280 °C), and by far more with bulky ligands, so it's shifted to match a like calculated state where there is one. Every site is taken to cover 0.2 nm², to match the calculated one, to ignore its neighbours and to trap each molecule that strikes it while it's empty. Desorption follows from that by detailed balance. “At once” marks a constant over kT/h, about 10¹³ s⁻¹, where this theory fails and no spread is given. A reaction's rate is how fast an unreacted site is converted for good, if that were its only reaction. A product can fall back until its by-product leaves, or until a further step uses it up, which is assumed to take a second. Only the time that a site spends unreacted is counted, so a rate can exceed that step's. The rate includes the wait for a molecule, so it can't exceed the collisions, and methods that all reach that limit may still differ on the barrier. Tunnelling, other conformers and a weakly bound molecule's free gliding are left out, so the spread isn't the whole error. These are single steps on an ideal face, and not rates of growth.", "celsius": [150, 250, 350, 450], "gas_pressure_Pa": 10, "log10_collisions_with_a_site_per_second": [4.4, 4.3, 4.3, 4.3], "the_whole_molecule": {"vibrations": "calculated", "entropy_of_adsorption_J_per_mol_K_at_250_C_and_1_bar": -161, "desorption": {"log10_rate_constant_per_second": {"r²SCAN+rVV10": [12.9, "at once", "at once", "at once"], "rev-vdW-DF2": [12.8, "at once", "at once", "at once"], "optB88-vdW": [10.9, 12.0, 12.7, "at once"], "HSE06-D3(BJ)": [11.2, 12.2, 12.9, "at once"], "ωB97M-V": [11.5, 12.5, "at once", "at once"], "spread": [2.0, null, null, null]}}, "log10_share_of_sites_taken_if_it_did_not_react": {"r²SCAN+rVV10": [-8.5, -9.3, -9.8, -10.1], "rev-vdW-DF2": [-8.5, -9.2, -9.7, -10.1], "optB88-vdW": [-6.5, -7.6, -8.4, -8.9], "HSE06-D3(BJ)": [-6.8, -7.9, -8.6, -9.1], "ωB97M-V": [-7.2, -8.2, -8.9, -9.3], "spread": [2.0, 1.7, 1.4, 1.2]}}, "reactions": [{"equation": "Si–H* + SiMe₃(NMe₂) → Si–SiMe₃* + HNMe₂", "vibrations": "calculated", "over_its_transition_state_from_the_bound_molecule": {"log10_prefactor_per_second_at_250_C": 9.9, "arrhenius_activation_energy_eV_at_250_C": {"r²SCAN+rVV10": 2.89, "rev-vdW-DF2": 2.76, "optB88-vdW": 2.83, "HSE06-D3(BJ)": 2.86, "ωB97M-V": 3.04}, "log10_rate_constant_per_second": {"r²SCAN+rVV10": [-24.5, -18.0, -13.5, -10.3], "rev-vdW-DF2": [-23.0, -16.7, -12.5, -9.4], "optB88-vdW": [-23.8, -17.3, -13.0, -9.8], "HSE06-D3(BJ)": [-24.2, -17.7, -13.3, -10.1], "ωB97M-V": [-26.3, -19.4, -14.7, -11.3], "spread": [3.3, 2.7, 2.2, 1.9]}}, "log10_reverse_rate_constant_per_second": {"r²SCAN+rVV10": [-11.2, -7.0, -4.2, -2.1], "rev-vdW-DF2": [-10.3, -6.3, -3.6, -1.6], "optB88-vdW": [-10.8, -6.7, -3.9, -1.9], "HSE06-D3(BJ)": [-13.4, -8.8, -5.7, -3.4], "ωB97M-V": [-12.7, -8.3, -5.2, -3.0], "spread": [3.1, 2.5, 2.1, 1.8]}, "desorption_of_its_by_product": {"log10_rate_constant_per_second": {"r²SCAN+rVV10": ["at once", "at once", "at once", "at once"], "rev-vdW-DF2": ["at once", "at once", "at once", "at once"], "optB88-vdW": [12.0, 12.7, "at once", "at once"], "HSE06-D3(BJ)": [12.6, "at once", "at once", "at once"], "ωB97M-V": [12.7, "at once", "at once", "at once"]}}, "log10_chance_that_a_colliding_molecule_reacts_before_it_leaves": {"r²SCAN+rVV10": [-37.4, -31.6, -27.6, -24.6], "rev-vdW-DF2": [-35.9, -30.3, -26.5, -23.7], "optB88-vdW": [-34.6, -29.3, -25.7, -23.0], "HSE06-D3(BJ)": [-35.3, -29.9, -26.1, -23.4], "ωB97M-V": [-37.8, -31.9, -27.8, -24.9], "spread": [3.2, 2.6, 2.1, 1.9]}, "log10_rate_per_site_per_second_if_it_were_the_only_reaction": {"r²SCAN+rVV10": [-33.1, -27.2, -23.3, -20.4], "rev-vdW-DF2": [-31.5, -26.0, -22.2, -19.5], "optB88-vdW": [-30.3, -25.0, -21.4, -18.7], "HSE06-D3(BJ)": [-31.0, -25.5, -21.8, -19.2], "ωB97M-V": [-33.4, -27.6, -23.5, -20.6], "spread": [3.1, 2.6, 2.1, 1.9]}}, {"equation": "Si–H* + SiMe₃(NMe₂) → Si–NMe₂* + SiHMe₃", "vibrations": "calculated and estimated", "over_its_transition_state_from_the_bound_molecule": {"log10_prefactor_per_second_at_250_C": 9.9, "log10_rate_constant_per_second": {"r²SCAN+rVV10": [-31.5, -23.6, -18.2, -14.3], "rev-vdW-DF2": [-30.7, -23.0, -17.7, -13.9], "optB88-vdW": [-32.1, -24.1, -18.7, -14.7], "HSE06-D3(BJ)": [-29.4, -21.9, -16.8, -13.1], "ωB97M-V": [-31.0, -23.2, -17.9, -14.1], "spread": [2.7, 2.2, 1.9, 1.6]}}, "log10_rate_per_site_per_second_if_it_were_the_only_reaction": {"r²SCAN+rVV10": [-40.0, -32.9, -28.0, -24.4], "rev-vdW-DF2": [-39.2, -32.2, -27.4, -24.0], "optB88-vdW": [-38.6, -31.7, -27.0, -23.6], "HSE06-D3(BJ)": [-36.2, -29.8, -25.4, -22.2], "ωB97M-V": [-38.2, -31.4, -26.7, -23.4], "spread": [3.8, 3.1, 2.6, 2.2]}}]}, "notes_on_the_results": {"doubts": ["It ends on a hexagonally stacked bilayer, which is one of this polytype's two sorts of terrace."]}, "run_times": ["placing of the adsorbate's starts, by geometry alone: 5 s on 4 vCPUs (Intel Xeon).", "relaxations with a learned potential, and not DFT, 2 runs (142 atoms): 1 to 51 s each on one shared H100.", "anneals by molecular dynamics, and relaxations with a learned potential, and not DFT, 3 runs (128 to 142 atoms): 49 to 66 s each on one shared H100.", "search for poses with the learned potential PET-MAD-S 1.6.0 and D3 (142 atoms): 1,858 s on 16 vCPUs (AMD EPYC).", "r²SCAN+rVV10 relaxation, with the learned potential PET-MAD choosing the steps, 13 runs (120 to 142 atoms): 29 to 191 s each on 16 vCPUs (AMD EPYC, Intel Xeon).", "r²SCAN+rVV10 single point, with a search for lower electronic states, 14 runs (120 to 142 atoms): 38 to 249 s each on 16 vCPUs (AMD EPYC, Intel Xeon).", "r²SCAN+rVV10 relaxation of a molecule in the DFT code, with the learned potential PET-MAD choosing the steps, 3 runs (10 to 22 atoms): 29 to 38 s each on 8 vCPUs (AMD EPYC).", "r²SCAN+rVV10 single point of a molecule in the DFT code, with a search for lower electronic states, 3 runs (10 to 22 atoms): 26 to 36 s each on 8 vCPUs (AMD EPYC).", "search for the step's paths with the learned potential PET-MAD and D3(BJ), 2 runs (142 atoms): 2,493 to 3,069 s each on 16 vCPUs (AMD EPYC).", "first guesses at the step's saddles with the learned potential PET-MAD and D3(BJ), 2 runs (142 atoms): 429 to 616 s each on 16 vCPUs (AMD EPYC).", "searches for saddles and their ends with a learned potential, and not DFT, 5 runs (142 atoms): 14 to 578 s each on one shared H100.", "turning groups about their bonds, with no energies, 2 runs: 4 s each on 4 vCPUs (AMD EPYC, Intel Xeon).", "checks of the proposed structures with the learned potential PET-MAD and D3(BJ), 2 runs (142 atoms): 91 to 95 s each on 8 vCPUs (Intel Xeon).", "r²SCAN+rVV10 search for saddles and their ends in the DFT code, with the learned potential PET-MAD choosing the steps, 2 runs (142 atoms): 300 to 479 s each on 32 vCPUs (AMD EPYC).", "rev-vdW-DF2 single point of a molecule in the DFT code, with a search for lower electronic states, 3 runs (10 to 22 atoms): 20 to 27 s each on 8 vCPUs (AMD EPYC).", "optB88-vdW single point of a molecule in the DFT code, with a search for lower electronic states, 3 runs (10 to 22 atoms): 17 to 24 s each on 8 vCPUs (AMD EPYC).", "HSE06-D3(BJ) single point of a molecule in the DFT code, with a search for lower electronic states (22 atoms): 15 s on one H200.", "ωB97M-V single point of a molecule in the DFT code, with a search for lower electronic states (22 atoms): 21 s on one H200.", "HSE06-D3(BJ) single point of a molecule in the DFT code, with a search for lower electronic states, 2 runs (10 to 14 atoms): 24 to 28 s each on 8 vCPUs (AMD EPYC).", "ωB97M-V single point of a molecule in the DFT code, with a search for lower electronic states, 2 runs (10 to 14 atoms): 57 to 64 s each on 8 vCPUs (AMD EPYC).", "rev-vdW-DF2 single point, with a search for lower electronic states, 2 runs (120 to 142 atoms): 51 to 63 s each on 16 vCPUs (Intel Xeon).", "optB88-vdW single point, with a search for lower electronic states, 2 runs (120 to 142 atoms): 26 to 54 s each on 16 vCPUs (AMD EPYC, Intel Xeon).", "HSE06-D3(BJ) single point, with a search for lower electronic states, 2 runs (120 to 142 atoms): 120 to 209 s each on 16 vCPUs (AMD EPYC, Intel Xeon).", "ωB97M-V single point, with a search for lower electronic states, 2 runs (120 to 142 atoms): 385 to 976 s each on 16 vCPUs (Intel Xeon).", "rev-vdW-DF2 single points on 4 structures in the DFT code, with a search for lower electronic states, 2 runs (142 atoms): 210 to 345 s each on 16 vCPUs (Intel Xeon).", "optB88-vdW single points on 4 structures in the DFT code, with a search for lower electronic states, 2 runs (142 atoms): 153 to 356 s each on 16 vCPUs (AMD EPYC, Intel Xeon).", "HSE06-D3(BJ) single points on 4 structures in the DFT code, with a search for lower electronic states, 2 runs (142 atoms): 433 to 472 s each on 16 vCPUs (AMD EPYC).", "ωB97M-V single points on 4 structures in the DFT code, with a search for lower electronic states, 2 runs (142 atoms): 1,520 to 2,166 s each on 16 vCPUs (AMD EPYC, Intel Xeon).", "r²SCAN+rVV10 force constants by finite differences in the DFT code, 8 runs (120 to 142 atoms): 124 to 1,291 s each on 16 vCPUs (AMD EPYC, Intel Xeon).", "r²SCAN+rVV10 force constants by finite differences in the DFT code, 2 runs (10 to 22 atoms): 250 to 1,002 s each on 8 vCPUs (AMD EPYC).", "single points of a molecule or a capped cluster in HSE06-D3(BJ), ωB97M-V, r²SCAN+rVV10, in a triple-zeta basis, in the DFT code, 7 runs (10 to 36 atoms): 6 to 47 s each on 8 vCPUs (AMD EPYC, Intel Xeon).", "CCSD(T) of a molecule or a capped cluster in a triple-zeta basis, with MP2 in a quadruple-zeta one, in the DFT code, 2 runs (10 to 14 atoms): 16 to 55 s each on 8 vCPUs (AMD EPYC, Intel Xeon).", "CCSD(T) of a molecule or a capped cluster in a triple-zeta basis, with MP2 in a quadruple-zeta one, in the DFT code, 2 runs (22 to 26 atoms): 98 to 142 s each on 16 vCPUs (AMD EPYC).", "CCSD(T) of a molecule or a capped cluster in a triple-zeta basis, with MP2 in a quadruple-zeta one, in the DFT code, 3 runs (36 atoms): 198 to 414 s each on 32 vCPUs (AMD EPYC)."]}